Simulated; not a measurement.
{"formula": "BaSr2Zn2Ge2", "space_group": "R-3m", "property": "plasma frequency and Fermi velocity", "method": {"name": "r²SCAN+rVV10", "program": "The DFT code and BoltzTraP2 26.3.1", "known_error": "In our tests on 28 metals, its plasma frequencies missed the measured ones by 13% in the median and were mostly too high, most of all in the magnets Fe and FeSn, at 1.7 and 2.6 times the measured."}, "notes": ["BoltzTraP2 interpolated the bands from 264 irreducible k-points. The sums over the Fermi surface are at 300 K, without spin–orbit coupling. The plasma frequency is Drude's, unscreened. All electrons are taken to have one mean free path λ, which isn't calculated. Correlations that make electrons heavier are left out.", "These are the figures of the magnetic order that is given, and can change much with that order."], "caution": "The crystal's structure or ground state is in some doubt; see the notes after the results.", "values": {"plasma_frequency_eV": 1.72, "rms_fermi_velocity_1e5_m_per_s": 3.59, "resistivity_times_mean_free_path_1e-16_ohm_m2": 61.5, "lowest_plasma_frequency_eV": 1.52, "highest_plasma_frequency_eV": 1.82, "resistivity_times_mean_free_path_along_best_axis_1e-16_ohm_m2": 54.8, "resistivity_times_mean_free_path_along_worst_axis_1e-16_ohm_m2": 81.6, "spin_polarisation_of_current_percent": -2}, "structure": {"cell": {"a": 4.354, "c": 38.969}, "sites": [["Ba", "3a", 0, 0, 0], ["Sr", "6c", 0, 0, 0.1182], ["Zn", "6c", 0, 0, 0.3965], ["Ge", "6c", 0, 0, 0.2702]], "relaxed_in": "r²SCAN+rVV10", "starting_structure": "a calculated one from the Alexandria database"}, "ground_state": {"method": "r²SCAN+rVV10", "program": "dft", "energy_above_hull_meV_per_atom": 67, "magnetic_order": "ferromagnetic", "kind_of_order_is_decided_in_this_method": false}, "notes_on_the_results": {"notes": ["The plasma frequency is 1.82 eV in the ab plane and 1.52 along c, with a root mean square of 1.72.", "The resistivity times λ is 54.8 × 10⁻¹⁶ Ω m² in the ab plane and 81.6 along c, with a harmonic mean of 61.5.", "The mean plasma frequency is 1.21 eV for the majority spin and 1.23 eV for the minority spin, which add in squares. In these sums the two spins have 0.11 and 0.16 states per eV and atom, with root-mean-square velocities of 3.99 and 3.30 × 10⁵ m/s. With one relaxation time, the current's spin polarisation is 2%, in favour of the minority spin.", "The remaining notes are on the crystal's structure and ground state.", "The magnetic order is undecided, since no order with opposed spins was tried. DFT often gives a metal weak moments that the real one lacks, so this one's may not be real."]}, "run_times": {"this_property": ["r²SCAN+rVV10 single point with band energies, 5 runs (7 atoms, 432 k-points, spin-polarised): from 10 s (bands at 49 k-points) to 32 s (bands at 320 k-points) on 16 vCPUs (AMD EPYC), summing to 1.8 min.", "BoltzTraP2, band interpolation and Boltzmann transport, 3 runs (7 atoms): from 3 s (13 bands, 49 irreducible k-points) to 4 s (14 bands, 264 irreducible k-points) on 4 vCPUs (AMD EPYC), summing to 10 s.", "Together these used 29 vCPU-minutes."]}}